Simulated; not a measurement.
{"series": "In in conducting carbides, on a non-metal's site", "what_changes": "the host", "about": "These values are gathered from the members' own records, and the series may have further members that aren't given here. A pair of members is compared in the methods that have both. The methods disagree on it if two put it in opposite orders, each by more than any stated margin, and it's otherwise too close to tell if one is within that margin. Signs are counted likewise. A percentage is null where the mean size is within the margin. Agreement between methods doesn't show that they're right.", "quantities": [{"quantity": "the solution energy from the guest's element, with the replaced atom going to its own pure element, in eV", "methods_and_checks": [{"for": ["TiC (C site)", "Ti₂AlC (C site)", "Ti₃SiC₂ (C site)", "Ti₃SiC₂ (Si site)", "V₂AlC (C site)", "ZrC (C site)", "NbC (C site)", "Mo₂C (C site)", "hexagonal MoC (C site)", "HfC (C site)", "TaC (C site)", "Ta₂AlC (C site)", "Ta₂C (C site)", "WC (C site)", "W₂C (C site)"], "about": "Calculated in the DFT code at 0 K, at r²SCAN's structures, which began from a learned potential's search. The other methods are single points. These solution energies haven't been checked against measurements."}, {"for": ["VC (C site)"], "about": "The other methods are single points. These solution energies haven't been checked against measurements."}], "members": [{"member": "TiC (C site)", "r²SCAN": 6.34, "PBEsol": 5.98, "RPBE": 6.08, "optB86b-vdW": 6.09}, {"member": "Ti₂AlC (C site)", "r²SCAN": 8.07, "PBEsol": 7.67, "RPBE": 7.72, "optB86b-vdW": 7.63}, {"member": "Ti₃SiC₂ (C site)", "r²SCAN": 7.69, "PBEsol": 7.41, "RPBE": 7.41, "optB86b-vdW": 7.4}, {"member": "Ti₃SiC₂ (Si site)", "r²SCAN": 0.79, "PBEsol": 1.03, "RPBE": 0.99, "optB86b-vdW": 0.97}, {"member": "VC (C site)"}, {"member": "V₂AlC (C site)", "r²SCAN": 9.16, "PBEsol": 8.96, "RPBE": 8.78, "optB86b-vdW": 8.81}, {"member": "ZrC (C site)", "r²SCAN": 5.75, "PBEsol": 5.39, "RPBE": 5.62, "optB86b-vdW": 5.57}, {"member": "NbC (C site)", "note": "Its own record lists a doubt.", "r²SCAN": 7.06, "PBEsol": 6.73, "RPBE": 6.91, "optB86b-vdW": 6.81}, {"member": "Mo₂C (C site)", "r²SCAN": 7.67, "PBEsol": 7.86, "RPBE": 7.82, "optB86b-vdW": 7.67}, {"member": "hexagonal MoC (C site)", "r²SCAN": 9.35, "PBEsol": 9.21, "RPBE": 9.2, "optB86b-vdW": 9.13}, {"member": "HfC (C site)", "r²SCAN": 6.83, "PBEsol": 6.36, "RPBE": 6.6, "optB86b-vdW": 6.53}, {"member": "TaC (C site)", "r²SCAN": 8.62, "PBEsol": 8.14, "RPBE": 8.41, "optB86b-vdW": 8.22}, {"member": "Ta₂AlC (C site)", "r²SCAN": 9.72, "PBEsol": 9.36, "RPBE": 9.42, "optB86b-vdW": 9.27}, {"member": "Ta₂C (C site)", "r²SCAN": 9.97, "PBEsol": 9.5, "RPBE": 9.69, "optB86b-vdW": 9.47}, {"member": "WC (C site)", "r²SCAN": 11.09, "PBEsol": 10.76, "RPBE": 10.83, "optB86b-vdW": 10.71}, {"member": "W₂C (C site)", "r²SCAN": 7.39, "PBEsol": 7.57, "RPBE": 7.56, "optB86b-vdW": 7.34}]}, {"quantity": "the migration barrier of the guest and a vacancy as a pair, along the easiest direction, in eV", "methods_and_checks": [{"for": ["TiC (C site)", "Ti₃SiC₂ (Si site)", "ZrC (C site)", "NbC (C site)", "hexagonal MoC (C site)", "HfC (C site)", "TaC (C site)", "WC (C site)"], "about": "Calculated in the DFT code at 0 K, at r²SCAN's structures, which began from a learned potential's search. The other methods are single points. In compounds, activation energies were on average 51% off the measured ones, and 9 of 10 were too high. That misses our mark for the values."}, {"for": ["VC (C site)"], "about": "The other methods are single points. In compounds, activation energies were on average 51% off the measured ones, and 9 of 10 were too high. That misses our mark for the values."}], "members": [{"member": "TiC (C site)", "r²SCAN": 3.12, "PBEsol": 3.06, "RPBE": 2.85, "optB86b-vdW": 3.1}, {"member": "Ti₃SiC₂ (Si site)", "r²SCAN": 0.91, "PBEsol": 0.93, "RPBE": 0.88, "optB86b-vdW": 0.9}, {"member": "VC (C site)"}, {"member": "ZrC (C site)", "r²SCAN": 3.23, "PBEsol": 3.14, "RPBE": 2.96, "optB86b-vdW": 3.23}, {"member": "NbC (C site)", "note": "Its own record lists a doubt.", "r²SCAN": 2.75, "PBEsol": 2.75, "RPBE": 2.58, "optB86b-vdW": 2.81}, {"member": "hexagonal MoC (C site)", "note": "A host atom's hop limits the path, and atoms can take wrong sites well under its top. Cycles with two host atoms on wrong sites weren't tried, so the barrier is an upper bound. Its own record lists a doubt.", "r²SCAN": 2.62, "PBEsol": 2.57, "RPBE": 2.41, "optB86b-vdW": 2.53}, {"member": "HfC (C site)", "r²SCAN": 3.72, "PBEsol": 3.56, "RPBE": 3.41, "optB86b-vdW": 3.63}, {"member": "TaC (C site)", "r²SCAN": 3.11, "PBEsol": 3.11, "RPBE": 2.86, "optB86b-vdW": 3.14}, {"member": "WC (C site)", "note": "A host atom's hop limits the path, and atoms can take wrong sites well under its top. Cycles with two host atoms on wrong sites weren't tried, so the barrier is an upper bound. Its own record lists a doubt.", "r²SCAN": 3.4, "PBEsol": 3.19, "RPBE": 3.1, "optB86b-vdW": 3.17}]}, {"quantity": "the activation energy at a fixed concentration of vacancies, in eV", "methods_and_checks": [{"for": ["TiC (C site)", "Ti₃SiC₂ (Si site)", "ZrC (C site)", "NbC (C site)", "hexagonal MoC (C site)", "HfC (C site)", "TaC (C site)", "WC (C site)"], "about": "Calculated in the DFT code at 0 K, at r²SCAN's structures, which began from a learned potential's search. The other methods are single points. In compounds, activation energies were on average 51% off the measured ones, and 9 of 10 were too high. That misses our mark for the values."}, {"for": ["VC (C site)"], "about": "The other methods are single points. In compounds, activation energies were on average 51% off the measured ones, and 9 of 10 were too high. That misses our mark for the values."}], "members": [{"member": "TiC (C site)", "r²SCAN": 3.01, "PBEsol": 2.95, "RPBE": 2.73, "optB86b-vdW": 2.98}, {"member": "Ti₃SiC₂ (Si site)", "r²SCAN": 0.94, "PBEsol": 0.94, "RPBE": 0.9, "optB86b-vdW": 0.93}, {"member": "VC (C site)"}, {"member": "ZrC (C site)", "r²SCAN": 3.15, "PBEsol": 3.03, "RPBE": 2.88, "optB86b-vdW": 3.12}, {"member": "NbC (C site)", "note": "Its own record lists a doubt.", "r²SCAN": 2.8, "PBEsol": 2.81, "RPBE": 2.62, "optB86b-vdW": 2.86}, {"member": "hexagonal MoC (C site)", "note": "A host atom's hop limits the path, and atoms can take wrong sites well under its top. Cycles with two host atoms on wrong sites weren't tried, so the barrier is an upper bound. Its own record lists a doubt.", "r²SCAN": 2.13, "PBEsol": 2.09, "RPBE": 1.95, "optB86b-vdW": 2.06}, {"member": "HfC (C site)", "r²SCAN": 3.63, "PBEsol": 3.46, "RPBE": 3.31, "optB86b-vdW": 3.54}, {"member": "TaC (C site)", "r²SCAN": 2.89, "PBEsol": 2.97, "RPBE": 2.69, "optB86b-vdW": 2.92}, {"member": "WC (C site)", "note": "A host atom's hop limits the path, and atoms can take wrong sites well under its top. Cycles with two host atoms on wrong sites weren't tried, so the barrier is an upper bound. Its own record lists a doubt.", "r²SCAN": 2.85, "PBEsol": 2.65, "RPBE": 2.58, "optB86b-vdW": 2.63}]}, {"quantity": "the binding energy of the lowest pair of the guest and a vacancy, positive where they attract, in eV", "methods_and_checks": [{"for": ["TiC (C site)", "Ti₃SiC₂ (Si site)", "ZrC (C site)", "NbC (C site)", "hexagonal MoC (C site)", "HfC (C site)", "TaC (C site)", "WC (C site)"], "about": "Calculated in the DFT code at 0 K, at r²SCAN's structures, which began from a learned potential's search. The other methods are single points. In compounds, activation energies were on average 51% off the measured ones, and 9 of 10 were too high. That misses our mark for the values."}, {"for": ["VC (C site)"], "about": "The other methods are single points. In compounds, activation energies were on average 51% off the measured ones, and 9 of 10 were too high. That misses our mark for the values."}], "members": [{"member": "TiC (C site)", "r²SCAN": 0.11, "PBEsol": 0.12, "RPBE": 0.12, "optB86b-vdW": 0.12}, {"member": "Ti₃SiC₂ (Si site)", "r²SCAN": -0.04, "PBEsol": -0.01, "RPBE": -0.02, "optB86b-vdW": -0.03}, {"member": "VC (C site)"}, {"member": "ZrC (C site)", "r²SCAN": 0.08, "PBEsol": 0.11, "RPBE": 0.09, "optB86b-vdW": 0.1}, {"member": "NbC (C site)", "note": "Its own record lists a doubt.", "r²SCAN": -0.06, "PBEsol": -0.05, "RPBE": -0.05, "optB86b-vdW": -0.06}, {"member": "hexagonal MoC (C site)", "note": "A host atom's hop limits the path, and atoms can take wrong sites well under its top. Cycles with two host atoms on wrong sites weren't tried, so the barrier is an upper bound. Its own record lists a doubt.", "r²SCAN": 0.48, "PBEsol": 0.48, "RPBE": 0.46, "optB86b-vdW": 0.47}, {"member": "HfC (C site)", "r²SCAN": 0.09, "PBEsol": 0.1, "RPBE": 0.1, "optB86b-vdW": 0.09}, {"member": "TaC (C site)", "r²SCAN": 0.22, "PBEsol": 0.15, "RPBE": 0.17, "optB86b-vdW": 0.22}, {"member": "WC (C site)", "note": "A host atom's hop limits the path, and atoms can take wrong sites well under its top. Cycles with two host atoms on wrong sites weren't tried, so the barrier is an upper bound. Its own record lists a doubt.", "r²SCAN": 0.54, "PBEsol": 0.55, "RPBE": 0.52, "optB86b-vdW": 0.54}]}]}